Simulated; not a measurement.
{"formula": "BaMgSn6", "space_group": "P4/mmm", "property": "electric field gradients and quadrupole couplings", "method": {"name": "r²SCAN", "program": "dft", "known_error": "In our tests on 74 crystals, 83 quadrupole couplings of various elements lay typically 10% from the measured ones, and within 25% four times in five, though small ones can be far off."}, "notes": ["The gradients are for atoms at rest. Vzz is the tensor's principal value of largest size. A coupling is the size of eQVzz/h, for the isotope's tabulated quadrupole moment Q (Stone, IAEA, INDC(NDS)-0833, 2021). A site's number counts its element's sites in the structure's order.", "Spin–orbit coupling is left out, which can move the gradients at and beside Sn. In our tests it moved some heavy elements' by next to nothing, and Bi's in Bi₂Se₃ by over half.", "The remaining notes are on the crystal's structure and ground state.", "r²SCAN puts grey tin, the reference for Sn, about 0.1 eV per atom too far below white tin, the metal (against the real difference in Mehl et al., arXiv:2010.07168). So a metal's formation energy can be about 0.1 eV too high for each Sn atom, as our fit to measured intermetallics also finds, with a wide scatter. That changes its energy above the hull only where elemental Sn is a competing phase."], "caution": "Some of these results are doubtful; see the notes after them.", "structure": {"cell": {"a": 5.708, "c": 7.628}, "sites": [["Ba", "1a", 0, 0, 0], ["Mg", "1b", 0, 0, 0.5], ["Sn", "2h", 0.5, 0.5, 0.1927], ["Sn", "4i", 0, 0.5, 0.3118]], "relaxed_in": "r²SCAN", "starting_structure": "a calculated one from the Alexandria database"}, "values": {"sites": {"Ba": {"Vzz_1e21_V_per_m2": -7.54, "asymmetry": 0.0, "isotope": "137Ba", "quadrupole_coupling_size_MHz": 43.0, "highest_NQR_line_MHz": 21.5}, "Mg": {"Vzz_1e21_V_per_m2": -0.08, "asymmetry": 0.0, "Vzz_axis": "along c", "isotope": "25Mg", "quadrupole_coupling_size_MHz": 0.385, "highest_NQR_line_MHz": 0.116}, "Sn1": {"Vzz_1e21_V_per_m2": -6.84, "asymmetry": 0.0}, "Sn2": {"Vzz_1e21_V_per_m2": 10.4, "asymmetry": 0.23}}}, "ground_state": {"method": "r²SCAN", "program": "dft", "energy_above_hull_meV_per_atom": 138, "magnetic_order": "none"}, "notes_on_the_results": {"notes": ["At Ba, Sn1 and Sn2, a coarser mesh of k-points may change the gradient by up to a quarter, or by 0.04 × 10²¹ V/m² where it is small."]}, "run_times": {"this_property": ["r²SCAN single point with electric field gradients (8 atoms, 1,600 k-points): 19 s on 16 vCPUs (Intel Xeon).", "r²SCAN single point with electric field gradients (8 atoms, 768 k-points): 38 s on 4 vCPUs (Intel Xeon).", "Together these used 7.6 vCPU-minutes."]}}